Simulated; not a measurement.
{"film": "amorphous In–Al oxide (In:Al = 2:1)", "atoms_in_a_cell": {"In": 40, "Al": 20, "O": 90}, "method": "Plane-wave PAW calculations in our DFT code, on periodic amorphous cells of 52 to 72 metal atoms, which a learned potential quenched and r²SCAN relaxed. The other methods are single points there, and the nuclei are at rest. DD-PBE0 has 1/ε∞ of exact exchange, and HISS is a double range-separated hybrid. DD-RSH-CAM has Thomas and Fermi's range here, counting any filled outer d shells, which isn't fitted to ε(q) as the published method's is. In the gaps that share is 0.284 and that range 1.25 Å⁻¹, while for ε∞ DD-PBE0's share is 1.11 over r²SCAN's ε∞ of the cell. The structures are from the one k-point (¼, ¼, ¼), and the levels and masses from a 2×2×2 mesh that includes Γ. Permittivities are by perturbation theory, with the field on a shifted 2×2×2 mesh in r²SCAN, and at that one k-point in DD-PBE0, which lowered a hybrid's ε∞ by 1% in a cell of InGaZnO₄. The middle of the smooth cutoff is at 540 eV, or 510 in the hybrids and 570 in TASK, and the ageing's trials were at 330.", "film's_making": "The film is modelled by 6 cubic and periodic cells of 150 atoms, with no surface and no hydrogen of their own. They're fully oxidised (In at +3, Al at +3), so no cation dopes them, and they have no carriers. A learned potential cooled each from a melt, at 30 K/ps from 1,900 to 700 K, at no pressure. Its cations began mixed at random, and cells so small can't show whether they would separate. r²SCAN relaxed the cells to zero pressure, though a cube keeps a shear stress, mostly of 1 to 2 GPa, and aged them: it put a vacancy (neutral, and +2) or a proton at each O, or a hydride beside each metal atom, relaxed, undid that and relaxed again, and kept forms that were over 0.04 eV lower with no O–O or metal–metal bond. A wider search can still find lower ones. A sputtered or ALD film isn't made so, and its structure may differ.", "definitions": "The gap is from the highest filled level to the lowest empty one. The former is a localised tail state, so it isn't a Tauc gap. An edge's zero is the electrostatic potential within 0.5 Å of the O nuclei, less the free atom's, as a mean. It depends on the PAW datasets, so only changes between films in one method mean anything. Those aren't band offsets, since the zero moves with O's neighbours, as a core level does. The mass is the mean of three at the conduction band's minimum, with no carriers. The ions' part is harmonic and at fixed strain, and one soft mode can raise it greatly, so a film's is its cells' median. A metal atom is bonded to each O within 2.65 Å for In and 2.35 Å for Al. The number of atoms that a state is spread over is the inverse of the sum of their shares' squares. Bragg strength is the mean of the three largest |⟨exp(ik·r)⟩|², and crystal-like atoms are counted by Steinhardt's q₆, each for the more ordered of the cations and the anions. A cell that passed 0.35 or 25% was dropped.", "known_errors": "The following tests are of the same methods in amorphous In–Ga–Zn oxides, and not in this film. In one cell of InGaZnO₄, Γ alone gave gaps within 0.05 eV (1.1%) of this mesh's in r²SCAN, TASK, HSE06, PBE0, DD-RSH-CAM and G₀W₀, and finer meshes raised r²SCAN's ε∞ by 0.4%. G₀W₀'s gap there, at Γ, was 21% wider from HSE06 than from r²SCAN. Before any ageing, eight cells of InGaZnO₄ that were three times as large had mean gaps at Γ 11 ± 4% narrower in r²SCAN and 7 ± 2% in HSE06 than eight of 168 atoms (with standard errors). So the gap isn't converged in size, probably since a larger cell holds a deeper tail state. In r²SCAN those cells were 1.3 ± 0.8% denser, and their mean bonds 0.1 to 0.2% longer. For ten cells drawn at random across the films, r²SCAN in VASP (at 600 eV, with its own PAW datasets) gave gaps at Γ 1.2 to 2.7% narrower than our DFT code's, and pressures of 0.8 to 1.1 GPa, which our DFT code's stiffnesses turn into 0.8 to 1.2% more volume. With harder datasets, at 750 eV and Γ alone, one of them had −0.6 GPa.", "lab_check": "Measured amorphous oxides with Sn, Si or Mg were compared with the nearest of our films, or with a mean of two. Films with W, Al, Hf or any other added cation weren't checked, nor were any masses, edges or permittivities. Four densities, of In–Si and In–Sn oxides, were 7.2% off in r²SCAN (root mean square), and their changes by 60% of the measured ones, which misses our bars of 5 and 50%. In–Si's three were 5 to 9% too high and In–Sn's 4% too low, but they were measured in different ways. With no bar set, ours were 16 and 21% denser than an ALD Sn–Zn oxide and SnO₂ from solution. The peaks of nine In–O, Sn–O and Zn–O bond lengths were 0.8% off (root mean square), within our bar of 2%. Against six measured gaps of oxides with Sn or Mg, HSE06's were 17 to 45% too narrow (31% on average), which misses our bar of 15%, r²SCAN's 63% and TASK's 36%, while DD-RSH-CAM's were on average 18% too wide. HISS's and DD-PBE0's were 12 and 15% off, either way (root mean squares). No method gave the changes from film to film better than guessing none, though the papers' ways of reading a gap differ by about as much as their films do. A measured gap is an extrapolated onset, which leaves out the tail states that set these.", "cell": 6, "structure_in_r²SCAN": {"cube's_side_Å": 12.339, "positions_Å": ["In 8.793 10.197 4.520", "In 3.349 9.921 11.028", "In 11.729 5.933 1.496", "In 12.185 9.064 12.157", "In 6.957 8.416 6.191", "In 2.001 6.928 6.019", "In 2.155 6.446 11.819", "In 11.688 5.608 7.134", "In 11.218 12.148 6.286", "In 4.122 9.875 7.685", "In 9.004 4.439 1.519", "In 9.289 5.853 4.359", "In 5.626 10.924 4.021", "In 11.371 11.489 2.806", "In 9.014 7.042 10.828", "In 4.019 3.797 12.081", "In 4.469 1.958 8.799", "In 0.465 2.797 0.678", "In 7.799 1.261 8.800", "In 9.597 3.689 10.724", "In 2.564 3.538 6.343", "In 6.719 7.210 3.011", "In 1.214 8.505 3.027", "In 0.961 3.113 9.617", "In 2.869 5.168 2.647", "In 0.133 12.307 11.461", "In 9.668 8.381 1.931", "In 7.873 5.282 7.652", "In 5.350 5.652 5.737", "In 6.329 2.259 5.700", "In 10.245 2.221 4.126", "In 6.252 11.349 10.238", "In 9.236 10.497 11.196", "In 1.145 1.671 4.096", "In 1.756 10.372 5.485", "In 7.914 11.898 1.940", "In 2.010 11.614 1.752", "In 4.010 2.006 2.935", "In 5.604 7.481 9.479", "In 3.251 5.486 8.956", "Al 11.894 10.789 8.953", "Al 5.838 4.249 2.835", "Al 11.055 8.561 5.377", "Al 10.958 8.036 8.609", "Al 4.149 8.324 4.358", "Al 3.494 0.731 5.834", "Al 9.818 1.284 0.644", "Al 6.977 2.102 11.996", "Al 1.935 11.857 8.317", "Al 10.411 2.966 7.582", "Al 3.021 0.740 11.091", "Al 1.749 8.440 8.564", "Al 5.168 12.238 0.817", "Al 12.024 5.621 10.538", "Al 6.198 11.968 6.869", "Al 9.019 10.187 8.184", "Al 6.607 8.703 12.329", "Al 6.443 4.274 9.946", "Al 0.130 4.841 4.346", "Al 3.858 8.366 1.410", "O 0.031 9.058 8.881", "O 5.853 11.075 1.938", "O 6.718 4.220 6.291", "O 7.616 11.871 4.010", "O 4.804 8.735 12.322", "O 11.307 10.640 10.716", "O 2.790 3.418 8.571", "O 5.271 0.188 5.446", "O 6.365 2.896 8.838", "O 7.408 6.539 4.942", "O 4.526 3.744 1.742", "O 7.563 8.191 1.397", "O 3.361 7.597 9.070", "O 2.134 11.649 11.805", "O 9.548 2.397 9.036", "O 9.109 12.095 0.199", "O 9.790 6.292 2.296", "O 3.043 0.551 4.098", "O 9.738 4.574 7.112", "O 1.746 8.545 11.324", "O 9.043 3.834 3.634", "O 9.985 8.609 12.092", "O 4.612 11.725 11.529", "O 9.499 8.827 9.265", "O 7.014 7.548 11.025", "O 8.175 11.255 9.289", "O 9.748 8.144 4.221", "O 3.869 5.575 11.084", "O 8.097 4.952 9.717", "O 7.111 5.207 2.149", "O 9.780 1.022 2.389", "O 0.454 8.415 5.040", "O 12.292 10.996 0.942", "O 2.984 0.554 9.304", "O 3.685 0.618 1.400", "O 10.872 6.503 9.516", "O 3.767 10.008 4.578", "O 12.327 6.607 11.963", "O 2.417 10.190 9.065", "O 11.914 8.175 1.788", "O 2.606 9.552 1.696", "O 3.116 11.664 6.882", "O 9.558 10.422 2.471", "O 5.645 0.099 8.476", "O 2.939 6.866 1.364", "O 0.818 5.737 3.010", "O 12.071 3.197 4.099", "O 11.178 5.779 5.045", "O 1.093 4.985 5.814", "O 10.757 7.699 6.920", "O 7.078 7.205 7.868", "O 0.990 10.706 3.521", "O 0.620 11.240 7.085", "O 3.522 5.432 6.729", "O 5.875 2.717 3.740", "O 5.450 5.423 9.056", "O 7.507 0.854 6.756", "O 6.445 1.120 0.998", "O 5.913 10.247 6.766", "O 1.829 1.598 6.139", "O 0.996 6.849 7.871", "O 10.311 1.756 6.307", "O 2.024 4.278 0.691", "O 4.899 5.476 3.706", "O 0.459 12.254 9.329", "O 6.923 9.177 4.205", "O 7.237 10.234 11.772", "O 2.456 8.859 6.872", "O 11.650 0.525 4.349", "O 8.701 2.635 0.119", "O 9.519 5.401 11.978", "O 2.681 3.416 3.934", "O 5.127 9.588 9.571", "O 2.711 7.353 4.106", "O 10.472 11.148 7.998", "O 1.489 1.862 11.259", "O 4.209 2.059 11.033", "O 4.968 7.702 5.779", "O 0.964 1.182 2.027", "O 4.343 2.217 6.576", "O 11.644 3.925 10.770", "O 11.175 3.928 1.399", "O 7.165 0.952 10.721", "O 12.035 3.578 7.974", "O 1.350 5.295 10.054", "O 6.286 3.685 11.590", "O 11.291 1.502 12.138", "O 10.820 10.370 5.147", "O 4.913 8.188 2.782", "O 8.500 9.763 6.605"], "greatest_shear_stress_from_being_held_cubic_GPa": 2.7}, "network_in_r²SCAN": {"percent_of_atoms_by_their_number_of_bonds": {"In": {"4": 2, "5": 40, "6": 55, "7": 2}, "Al": {"4": 75, "5": 25}, "O": {"3": 58, "4": 42}}, "bonds'_quartiles_Å": {"In–O": [2.117, 2.168, 2.24], "Al–O": [1.754, 1.776, 1.803]}, "percent_of_linked_polyhedra_that_share": {"a corner": 75, "an edge": 25, "a face": 0}, "radius_of_a_cell's_widest_void_to_the_nuclei_Å": 2.5, "Bragg_strength": 0.21, "percent_of_crystal-like_atoms": 0, "mean_Bader_charges_e": {"In": 1.95, "Al": 2.57, "O": -1.44}}, "edge_states_in_HSE06": {"highest_filled": {"atoms_that_it_is_spread_over": 5, "percent_on": {"In": 4, "Al": 1, "O": 96}}, "lowest_empty": {"atoms_that_it_is_spread_over": 123, "percent_on": {"In": 40, "Al": 7, "O": 53}}}, "warnings_on_these_values": ["permittivities: soft_polar_mode", "DD-PBE0's ε∞: coarse_field_mesh"], "values": {"gap, in eV": {"r²SCAN": 1.68, "TASK": 2.67, "HSE06": 2.7, "HISS": 3.68, "DD-PBE0": 3.74, "DD-RSH-CAM": 4.46}, "valence edge against a reference at the O atoms, in eV": {"r²SCAN": -10.54, "TASK": -11.12, "HSE06": -11.31, "HISS": -12.39, "DD-PBE0": -11.97, "DD-RSH-CAM": -12.73}, "conduction edge against a reference at the O atoms, in eV": {"r²SCAN": -8.87, "TASK": -8.45, "HSE06": -8.61, "HISS": -8.7, "DD-PBE0": -8.23, "DD-RSH-CAM": -8.27}, "electron's effective mass, in m₀": {"r²SCAN": 0.263, "TASK": 0.316, "HSE06": 0.276}, "optical permittivity ε∞": {"r²SCAN": 3.91, "DD-PBE0": 3.57}, "ions' part of the static permittivity": {"r²SCAN": 10.6}, "density, in g/cm³": {"r²SCAN": 5.81}, "mean In–O bond, in Å": {"r²SCAN": 2.191}, "mean Al–O bond, in Å": {"r²SCAN": 1.798}, "mean number of bonds of In": {"r²SCAN": 5.58}, "mean number of bonds of Al": {"r²SCAN": 4.25}, "mean number of bonds of O": {"r²SCAN": 3.42}}, "ageing_in_r²SCAN": {"trials": 491, "distinct_lower_forms_found,_summed_over_their_rounds": 2, "lower_forms_taken": 2, "each_cell's_fall_in_energy_eV": [0.2], "like_trials_afterwards_at_random_sites": 24, "falls_of_over_0.04_eV_in_those": []}, "note_on_the_runs": "A run of the ageing, or of its test, holds up to about 50 relaxations, of which only the longest gives the steps and atoms below. A figure in a warning there is one run's.", "run_times": ["anneals by molecular dynamics, and relaxations with a learned potential, and not DFT, 3 runs (150 atoms): 98 to 925 s each on one shared H100.", "r²SCAN relaxation of the atoms and the volume, in our DFT code, 3 runs (150 atoms): 22 to 28 s each on 16 vCPUs (AMD EPYC).", "rough r²SCAN relaxations that age the cell, in our DFT code, 165 runs (149 to 151 atoms): 70 to 996 s each on 8 vCPUs (AMD EPYC, Intel Xeon).", "r²SCAN relaxations of the ageing's lower forms, in our DFT code, 2 runs (150 atoms): 23 to 34 s each on 16 vCPUs (AMD EPYC).", "permittivities by perturbation theory, in r²SCAN and then DD-PBE0, in our DFT code (150 atoms): 67 s on one H100.", "single points in r²SCAN, TASK, HSE06, HISS, DD-PBE0, DD-RSH-CAM, with the search for lower states, in our DFT code (150 atoms): 3,119 s on 32 vCPUs (AMD EPYC).", "effective masses by perturbation theory, in r²SCAN, TASK and HSE06, in our DFT code (150 atoms): 162 s on 32 vCPUs (AMD EPYC).", "r²SCAN relaxations that test the cell's ageing, in our DFT code (151 atoms): 1,049 s on 16 vCPUs (AMD EPYC)."]}